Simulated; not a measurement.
{"material": "amorphous La₇₆Ti₂₄ oxide", "family": "amorphous high-κ oxides", "design": {"base": "La", "second": "Ti", "second_percent": 24, "third": null, "third_percent": 0, "fourth": null, "fourth_percent": 0, "nitrogen": 0}, "nominal_atomic_percent": {"La": 29.01, "O": 61.83, "Ti": 9.16}, "method": "The learned potential PET-MAD-S 1.6 cooled 6 melts of about 99 atoms (starting temperature 3300 to 4400 K) at 73 to 290 K/ps, with its pressure corrected to DFT's, to 45% of their starting temperature, and then to 300 K in a few ps. r²SCAN+rVV10 then relaxed each glass's atoms and volume at 0 K. Springs kept the hot anions from pairing. So fast a quench leaves more disorder than a real glass has, and the composition may really crystallise or unmix. VASP then calculated the cells in r²SCAN+rVV10 at one k-point, without spin. A cell counts as relaxed if no force is over 0.15 eV/Å. A learned potential proposes how the ions follow a strain or a field, and directions in which it slides are pinned. That can leave one cell's modulus a fifth too high. The moduli are Voigt's averages, an upper bound. Neighbours are counted within 1.32 times the cation's usual distance to its three nearest anions, and their means are over the cations. The mean bond length averages each kind of bond's median. The formation energy is from the elements' crystals and molecules, whose runs had their own cutoff and k-meshes, with no correction. The electrons' responses are plain r²SCAN's. The spectrum is of independent electrons on a finer mesh, with the empty bands raised by HSE06's shift. Tauc's line is fitted where α is 30,000 to 200,000 per cm, and no gap is given where it ends well below the cells' lowest transitions. The index is at 633 nm, from ε∞ in a finite field, with that spectrum's dispersion.", "check_against_measurements": {"summary": "Against measurements on dense films and bulk glasses of oxides and oxynitrides, this method's mean error, and its root-mean-square error in a change, were: density 1% low and 5% (45 cases); Young's modulus 18% low and 21% (29 cases); index 1% high and 3% (34 cases); dielectric constant κ 3% low and 37% (76 cases); Tauc gap 13% low and 23% (31 cases, and 1 with no value). Over amorphous materials of all sorts, they were 1% high and 2% for 50 bond lengths, and 1% high and 13% for 53 coordination numbers. No formation energy or thermal conductivity was compared.", "properties": {"density": {"bar": "met", "least_change_taken_as_resolved": "12%"}, "Young's modulus": {"bar": "missed, with an error in a change of 21% (23% among films), against a bar of 11% and 64% for predicting no change", "least_change_taken_as_resolved": "26%"}, "refractive index": {"bar": "missed, with an error in a change of 4.1% among films, against a bar of 3.5% and 19% for predicting no change", "least_change_taken_as_resolved": "7%"}, "dielectric constant κ": {"bar": "missed, with an error in a change of 37% (45% among films), against a bar of 15% and 90% for predicting no change", "least_change_taken_as_resolved": "57%"}, "Tauc gap": {"bar": "missed, with an error in a change of 23%, against a bar of 9% and 39% for predicting no change", "least_change_taken_as_resolved": "26%"}, "mean bond length": {"bar": "missed, with an error in a change of 2.7% among films, against a bar of 2% and 22% for predicting no change", "least_change_taken_as_resolved": "4%"}, "mean coordination number": {"bar": "missed, with an error in a change of 13% (15% among films), against a bar of 10% and 69% for predicting no change", "least_change_taken_as_resolved": "17%"}}}, "known_limit": "In the comparison with measurements, five of nine films with much La or Zr had a calculated κ of 1.6 to 1.8 times the measured one, though two of LaLuO₃ had a third too little. So a rise in κ that comes from adding either may not be real.", "density_g_per_cm3": {"mean": 5.803, "standard_error": 0.039, "cells": 6}, "youngs_modulus_gpa": {"mean": 91.588, "standard_error": 2.49, "cells": 6}, "refractive_index": {"mean": 2.098, "standard_error": 0.014, "cells": 4}, "static_dielectric_constant": {"mean": 23.268, "standard_error": 0.73, "cells": 4}, "tauc_gap_ev": {"mean": 4.729, "standard_error": 0.059, "cells": 4}, "mean_coordination": {"mean": 6.451, "standard_error": 0.086, "cells": 6}, "mean_bond_length_angstrom": {"mean": 2.374, "standard_error": 0.005, "cells": 6}, "formation_energy_ev_per_atom": {"mean": -3.66, "standard_error": 0.005, "cells": 6}, "reuss_lower_bound_on_youngs_modulus_gpa": 87.656, "neighbours": {"La": {"O": {"number": 6.977, "median_distance_angstrom": 2.482}}, "O": {"La": {"number": 3.279, "median_distance_angstrom": 2.482}, "Ti": {"number": 0.705, "median_distance_angstrom": 1.87}}, "Ti": {"O": {"number": 4.778, "median_distance_angstrom": 1.87}}}, "spectrum": {"note": "Near and below the gap it includes the defect states that so fast a quench leaves.", "photon_energy_ev": [3.7, 4.2, 4.7, 5.2, 5.7, 6.2, 6.7, 7.2, 7.7], "epsilon_2": [0.0, 0.0, 0.025, 0.391, 1.511, 2.592, 3.827, 5.09, 5.284]}, "notes_on_the_results": {"remarks": ["1 of the 6 melts showed Bragg peaks at first, and ended amorphous only when cooled again, faster.", "HSE06's highest filled and lowest empty levels at Γ, which may be a defect's, lie 4.38, 4.64, 4.52, 4.83 eV apart in the cells. It puts the six levels on each side of the gap 1.17 eV further apart, on average, than r²SCAN does.", "Tauc's line is fitted to the cells' mean r²SCAN spectrum of independent electrons, raised by that much, where α is 30,000 to 200,000 cm⁻¹. α first reaches 10,000 cm⁻¹ at 4.95 eV and 100,000 cm⁻¹ at 5.50 eV.", "The cells' own indices are 2.133, 2.075, 2.108, 2.077, and those cells' mean density is 5.787 g/cm³."]}, "run_times": ["melt and quench on the learned potential PET-MAD-S 1.6 (with VASP's single points, to correct its pressure), 6 runs (97 to 102 atoms): 7,246 to 12,924 s each on 4 vCPUs (AMD EPYC).", "r²SCAN+rVV10 relaxation in VASP, 6 runs (97 to 102 atoms): 504 to 4,913 s each on 16 vCPUs (AMD EPYC).", "r²SCAN response to a field in VASP, 4 runs (97 to 102 atoms): 2,452 to 7,219 s each on 16 vCPUs (AMD EPYC).", "r²SCAN+rVV10 force constants in VASP, 4 runs (97 to 102 atoms): 819 to 2,397 s each on 16 vCPUs (AMD EPYC, Intel Xeon).", "r²SCAN+rVV10 elastic constants in VASP, 6 runs (97 to 102 atoms): 1,994 to 6,605 s each on 16 vCPUs (AMD EPYC, Intel Xeon).", "HSE06 levels in VASP, 4 runs (97 to 102 atoms): 368 to 480 s each on 16 vCPUs (AMD EPYC, Intel Xeon).", "r²SCAN optical spectrum in VASP, 4 runs (97 to 102 atoms): 1,121 to 1,966 s each on 16 vCPUs (AMD EPYC)."]}